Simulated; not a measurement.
{"formula": "CaMoO4", "space_group": "I4_1/a", "property": "effective masses", "method": {"name": "r²SCAN without spin–orbit coupling or phonons, as the bare bands' conductivity masses, averaged over each edge's carriers at 300 K", "program": "The DFT code and BoltzTraP2 26.3.1"}, "notes": ["A carrier's mass is the harmonic mean over directions.", "The distance to the next band is the least at one k-point, among the states within 0.1 eV of the edge.", "The remaining notes are on the crystal's structure and ground state.", "In a wide-gap oxide of Ti, V, Nb, Ta, Mo or W, the gap in r²SCAN is typically 0 to 15% below the measured edge of absorption, by our tests."], "caution": "Some of these results are doubtful; see the notes after them.", "values": {"electron_mass_mₑ": 3.0, "electron_masses_by_direction_mₑ": {"in the ab plane": 2.5, "along c": 5.2}, "electron_density_of_states_mass_mₑ": 3.0, "effective_density_of_conduction_states_at_300_K_per_cm3": 1.3e+20, "conduction_bottom_at": "Γ", "distance_to_the_next_conduction_band_eV": 0.22, "hole_mass_mₑ": 3.1, "hole_masses_by_direction_mₑ": {"in the ab plane": 2.2, "along c": 17}, "hole_density_of_states_mass_mₑ": 6.1, "effective_density_of_valence_states_at_300_K_per_cm3": 3.7e+20, "valence_top_at": "Γ", "distance_to_the_next_valence_band_eV": 0.0}, "structure": {"origin_choice": 2, "cell": {"a": 5.226, "c": 11.383}, "sites": [["Ca", "4a", 0, 0.25, 0.125], ["Mo", "4b", 0, 0.25, 0.625], ["O", "16f", 0.1506, 0.0075, 0.7097]], "relaxed_in": "r²SCAN", "starting_structure": "a measured one from the Crystallography Open Database"}, "ground_state": {"method": "r²SCAN", "program": "dft", "energy_above_hull_meV_per_atom": 0, "magnetic_order": "none"}, "notes_on_the_results": {"notes": ["Two bands meet at the valence top.", "The remaining notes are on the crystal's structure and ground state.", "Learned potentials relaxed some other structures of this formula and put them higher, and DFT didn't calculate them, so one may still be lower."], "on_the_method": {"known_error": "We have no test on bands as narrow as its electrons' and holes', whose masses depend strongly on the functional, and whose real carriers often hop as small polarons."}}, "run_times": {"this_property": ["r²SCAN single point with band energies (12 atoms, 75 k-points, bands at 67 k-points): 9 s on 4 vCPUs (Intel Xeon).", "r²SCAN single point with band energies, 4 runs (12 atoms, 75 k-points): from 7 s (bands at 283 k-points) to 9 s (bands at 320 k-points) on 16 vCPUs, summing to 31 s.", "BoltzTraP2, band interpolation and Boltzmann transport (12 atoms, 8 bands, 550 irreducible k-points): 10 s on 4 vCPUs (AMD EPYC).", "Together these used 9.5 vCPU-minutes."]}}